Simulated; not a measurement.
{"formula": "BaSnO3", "space_group": "Pm-3m", "property": "the electronic and static permittivities, Born charges and optical vibrations at Γ", "method": {"name": "the dielectric response, starting from the crystal as relaxed in B3LYP", "program": "our DFT code", "run_in": "B3LYP", "as_run": ["Our DFT code calculated the response to a field and the vibrations at Γ by perturbation theory in B3LYP, for the relaxed crystal."], "by_quantity": ["birefringence: B3LYP, of the electrons alone, at long wavelengths; in size", "refractive index: B3LYP, of the electrons alone, at long wavelengths"], "in_general": "Perturbation theory gives the electronic permittivity and, except in most magnets, the Born charges. Where it can't take the ground state's functional, another stands in. Harmonic vibrations give the ions' part. Against measurements, r²SCAN's electronic permittivity was typically 5% off (HSE06's 2%), at worst 31% high or 66% low, and the top frequency 3%. Across 120 crystals, r²SCAN's static permittivity was typically 4% off below 20, and 21% above. Our DFT code gives the electrons' response and force constants. A repeat uses VASP. Our own scripts take slopes where runs give only forces or Berry phases, impose symmetry and sum rules, find the modes, and apply Gonze and Lee's formulas."}, "notes": ["Our DFT code calculated the response to a field and the vibrations at Γ by perturbation theory in B3LYP, for the relaxed crystal."], "values": {"electronic_permittivity": 4.18, "static_permittivity": 21.1, "refractive_index": 2.045, "birefringence": 0, "lowest_optical_vibration_at_Γ_in_cm⁻¹": 122, "highest_vibration_at_Γ_without_the_longitudinal_shift_in_cm⁻¹": 581, "highest_vibration_at_Γ_with_the_longitudinal_shift_in_cm⁻¹": 685}, "structure": {"cell": {"a": 4.168}, "sites": [["Ba", "1a", 0, 0, 0], ["Sn", "1b", 0.5, 0.5, 0.5], ["O", "3c", 0, 0.5, 0.5]], "relaxed_in": "B3LYP", "starting_structure": "a measured one from the Crystallography Open Database"}, "notes_on_the_results": {"notes": ["Electronic permittivity ε∞, with the ions held: 4.18. Well below the gap and above the vibrations, the mean gives a refractive index of 2.045.", "Born charges in e, as means over directions: Ba +2.72, Sn +4.54, O −2.42 (principal values −3.43, −1.92 and −1.92).", "Static permittivity, with the ions free and the cell held: 21.1. Of the 16.9 that the ions add to the mean, 8.72 comes from the vibration at 240 cm⁻¹ (kinetic energy 69% O and 30% Sn) and 7.08 from that at 122 cm⁻¹ (54% Ba, 27% Sn and 19% O). The polar vibrations' mean frequency, weighted by what each adds and taken over inverse squares, is 164 cm⁻¹.", "Optical vibrations at Γ, without the longitudinal shift, in cm⁻¹: 122* (×3), 222 (×3), 240* (×3), 581* (×3). Those marked * are infrared-active. The lowest one's kinetic energy is 54% Ba, 27% Sn and 19% O, and the highest one's 96% O. With the field that a long polar wave brings, the highest frequency in any direction is 685 cm⁻¹, and that vibration's kinetic energy is 90% O."]}, "run_times": {"this_calculation": ["Our DFT code, B3LYP DFPT Γ-point phonons with their ground state (5 atoms, 256 k-points): 2.1 min on 16 vCPUs (Intel Xeon).", "Our DFT code, B3LYP single point (5 atoms, 54 k-points): 5 s on 16 vCPUs (Intel Xeon).", "Our DFT code, B3LYP DFPT permittivity and Born charges with their ground state, 2 runs (5 atoms): 9 s (54 k-points) and 1.7 min (256 k-points) on 16 vCPUs (Intel Xeon).", "Together these used 65 vCPU-minutes."]}}